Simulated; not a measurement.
{"formula": "NbN", "space_group": "P-6m2", "property": "barrier to an atom's migration", "of": {"atom": "N", "mechanism": "vacancy", "path": "the easiest that leads in all three directions"}, "method": {"name": "r²SCAN in a supercell, on paths from nudged elastic bands in the learned potential PET-MAD", "program": "The DFT code, with UPET 0.3.1 and ASE 3.30 for the paths"}, "notes": ["The barrier is the least energy, above the lowest form of one isolated vacancy, at which the hops that were found join into one network in three directions. The energy to make the vacancy, its binding to other defects, and zero-point motion are left out.", "The supercell has 54 atoms and repeats every 8.6 Å, with the crystal's lattice held. The vacancy is neutral, since the crystal is a metal.", "The potential's own values, the neighbours at the saddle and the size corrections come from structures that the learned potential PET-MAD relaxed and DFT didn't. The potential was trained on r²SCAN.", "Each energy has its own size correction, for the strain between the defect and its periodic copies, which the potential finds in a cell of 324 atoms.", "Fixed settings of the search for hops, unless a run says otherwise: BFGS relaxes the defect's forms to 0.015 eV/Å or for 150 steps, whichever comes first. A band starts with 5 to 9 images between its ends, and has springs of 1 eV/Å² and the improved tangent. FIRE moves it to 0.3 eV/Å or for 25 steps, and then, with its top image climbing and looser limits for the others, to 0.04 eV/Å or for 80 steps. A band that passes a resting place is split there. A top image that hasn't settled is then moved on its own, by BFGS. A hop is given up if its ends relax to other places, if over 0.12 eV/Å is left on its top image, or if an atom jumps over 2.2 Å between images. In a larger cell BFGS relaxes each form and saddle to 0.01 eV/Å or for 110 steps, with a saddle kept from moving along its band. Any band still running 120 minutes into the search is stopped, and so is any relaxation at 180 minutes.", "Fixed settings of DFT's correction of a hop: it takes up to 10 quasi-Newton steps, which start from the potential's force constants and move no atom over 0.2 Å. They end once the next is predicted to change the energy by under 0.02 eV, or 0.06 after the last that is allowed, and that change is added. A saddle whose first forces reach 0.15 eV/Å (rms) is also tested by a step off it, if any step is left.", "The remaining notes are on the crystal's structure and ground state.", "A real form can lie above another if it is made at high pressure or temperature. DFT can also misrank two forms, as r²SCAN puts rutile above anatase, and hcp Co above bcc."], "caution": "Some of these results are doubtful; see the notes after them.", "values": {"barrier_in_all_three_directions_eV": 6.14, "hops_calculated_in_DFT": [{"between": "two N sites", "length_Å": 2.88, "direction": "along c", "saddle_above_the_lowest_form_eV": 6.14}], "neighbours_of_the_moving_atom": {"at_the_limiting_saddle": "3 Nb at 1.88 Å", "nearest_other_atom_there": "N at 3.29 Å", "nearest_Nb_there_had_they_not_moved": "1.70 Å", "nearest_Nb_when_it_is_on_its_lattice_site": "6 at 2.23 Å"}, "size_correction_in_the_barrier_eV": -0.07, "by_the_learned_potential_alone": {"barrier_in_all_three_directions_eV": 4.83, "energies_along_the_limiting_hop_without_size_correction_eV": [0.0, 1.09, 3.49, 4.9, 3.75, 1.24, 0.0], "limiting_hop_bows_by_Å": 0.0}}, "structure": {"cell": {"a": 2.953, "c": 2.877}, "sites": [["Nb", "1a", 0, 0, 0], ["N", "1d", "1/3", "2/3", 0.5]], "relaxed_in": "r²SCAN", "starting_structure": "a calculated one from the Materials Project"}, "ground_state": {"method": "r²SCAN", "program": "dft", "energy_above_hull_meV_per_atom": 6, "magnetic_order": "none"}, "notes_on_the_results": {"notes": ["For the saddle, DFT's energy is that of a structure which the potential relaxed and DFT didn't, since DFT's forces on it were already small. The path also needs 1 other kind of hop, with a lower saddle, which this calculation left to the potential.", "On the potential's vacancy and saddle, r²SCAN found forces of 0.18 eV/Å (rms). Relaxing the vacancy in r²SCAN moved atoms by up to 0.02 Å. That took 1 step for the vacancy.", "The easiest path, which crosses the crystal in the ab plane, takes 3.74 eV, by a calculation that rests partly on structures which only the potential relaxed.", "The potential's own barrier is rough, as any over 3 eV is, since a potential learns few cells that are so squeezed.", "In the supercell the potential has 3.48 eV for the saddle that limits its own easiest path, and on the same structures, with no atom moved, a second potential, PET-OMat, has 3.35 eV.", "The search follows a limited number of forms and hops, and can miss a lower path. Of 3 candidate hops, 2 were followed to a saddle.", "The remaining notes are on the crystal's structure and ground state.", "The crystal lies 6 meV per atom above another structure of this formula, one built by analogy with a form of TaN, in space group P-62m."]}, "run_times": {"this_property": ["The learned potential PET-MAD, relaxations and nudged elastic bands for a vacancy's hops (53 atoms, at least 2 paths, minima and saddles relaxed again with 323 atoms): 50 s on 16 vCPUs (AMD EPYC).", "The learned potential PET-MAD, finite-difference Hessian to precondition DFT's steps, 2 runs (53 atoms): 32 to 45 s each on 4 vCPUs.", "r²SCAN single point, 3 runs (53 atoms, 5×5×5 k-mesh): 24 to 32 s each on 16 vCPUs (AMD EPYC), summing to 82 s.", "Together these used 40 vCPU-minutes."]}}